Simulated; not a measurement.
{"formula": "C12H10ClIN2", "space_group": "P-1", "property": "effective masses", "method": {"name": "r²SCAN+rVV10 without spin–orbit coupling or phonons, as the bare bands' conductivity masses, averaged over each edge's carriers at 300 K", "program": "The DFT code and BoltzTraP2 26.3.1"}, "notes": ["A carrier's mass is the harmonic mean over directions.", "The distance to the next band is the least at one k-point, among the states within 0.1 eV of the edge.", "A density-of-states mass gives the effective density of states at 300 K, and can lie under the conductivity mass where a band isn't parabolic.", "Spin–orbit coupling on its heavy atoms can change the masses markedly.", "Values are capped at 50 mₑ. A heavier mass is only rough, and the interpolation's noise can make it far too light.", "Coordinates of k are in the reciprocal axes of the conventional cell.", "The remaining notes are on the crystal's structure and ground state.", "With spin–orbit coupling a gap in r²SCAN+rVV10 is usually too narrow, so it needn't be nearer the real one than the gap without."], "caution": "The crystal's structure or ground state is in some doubt; see the notes after the results.", "structure": {"cell": {"a": 6.307, "b": 7.085, "c": 14.034, "alpha": 76.34, "beta": 80.08, "gamma": 80.05}, "sites": [["C", "2i", 0.0155, 0.2227, 0.028], ["C", "2i", 0.105, 0.3596, 0.1536], ["C", "2i", 0.1303, 0.4437, 0.7016], ["C", "2i", 0.1475, 0.1666, 0.6261], ["C", "2i", 0.162, 0.3046, 0.0638], ["C", "2i", 0.1792, 0.3618, 0.6141], ["C", "2i", 0.1852, 0.806, 0.916], ["C", "2i", 0.1917, 0.0757, 0.5466], ["C", "2i", 0.2354, 0.7523, 0.8257], ["C", "2i", 0.2533, 0.467, 0.52], ["C", "2i", 0.2666, 0.1826, 0.4541], ["C", "2i", 0.298, 0.3779, 0.4396], ["H", "2i", 0.0583, 0.1816, 0.9568], ["H", "2i", 0.0703, 0.3461, 0.7699], ["H", "2i", 0.0847, 0.0876, 0.6987], ["H", "2i", 0.1694, 0.9239, 0.5566], ["H", "2i", 0.2089, 0.428, 0.1853], ["H", "2i", 0.2747, 0.6193, 0.5094], ["H", "2i", 0.32, 0.3263, 0.0215], ["H", "2i", 0.3036, 0.87, 0.9414], ["H", "2i", 0.3546, 0.4596, 0.3665], ["H", "2i", 0.3851, 0.7716, 0.7761], ["N", "2i", 0.0914, 0.6695, 0.7937], ["N", "2i", 0.1524, 0.6217, 0.7004], ["I", "2i", 0.4208, 0.7691, 0.1669], ["Cl", "2i", 0.3181, 0.0667, 0.3549]], "relaxed_in": "r²SCAN+rVV10", "starting_structure": "a measured one from the Crystallography Open Database"}, "values": {"electron_mass_mₑ": 4.3, "electron_masses_by_direction_mₑ": {"at 19° from the normal to the ab plane": 1.7, "at 13° from b": 16, "at 21° from a": 28}, "electron_density_of_states_mass_mₑ": 8.1, "effective_density_of_conduction_states_at_300_K_per_cm3": 5.8e+20, "conduction_bottom_at": "zone-boundary point k = (0.5, 0, 0)", "distance_to_the_next_conduction_band_eV": 0.08, "hole_mass_mₑ": "over 50", "hole_masses_by_direction_mₑ": {"at 19° from [11−1]": "over 50", "across that direction": "over 50"}, "hole_density_of_states_mass_mₑ": 17, "effective_density_of_valence_states_at_300_K_per_cm3": 1.8e+21, "valence_top_at": "zone-boundary point k = (0, 0, 0.5)", "distance_to_the_next_valence_band_eV": 0.06}, "ground_state": {"method": "r²SCAN+rVV10", "program": "dft", "energy_above_hull_meV_per_atom": 322, "magnetic_order": "none"}, "notes_on_the_results": {"notes": ["Holes, whose edge lies at the zone-boundary point k = (0, 0, 0.5): 130 mₑ at 19° from [11−1] and 100 across that direction, with a harmonic mean of 110. Their density-of-states mass, with all bands and valleys, is 17.3 mₑ. At the edge's own wavevector, the next band lies 0.18 eV lower. Among the states within 0.1 eV of the edge, that vertical distance falls to about 0.06 eV.", "The remaining notes are on the crystal's structure and ground state.", "Its volume ends 6% smaller than in the measured structure from which it began. The calculation leaves out thermal and zero-point expansion.", "In our tests on crystals of molecules, so narrow a gap in r²SCAN+rVV10 was typically 25 to 40% narrower than HSE06's, which may itself be too narrow."], "on_the_method": {"known_error": "We have no test on crystals of molecules or on bands as narrow as its electrons' and holes', whose masses depend strongly on the functional, and whose real carriers often hop as small polarons."}}, "run_times": {"this_property": ["r²SCAN+rVV10 single point with band energies, 6 runs (52 atoms, 18 k-points): from 10 s (bands at 1 k-point) to 2.2 min (bands at 266 k-points) on 16 vCPUs (Intel Xeon), summing to 6.3 min.", "BoltzTraP2, band interpolation and Boltzmann transport (52 atoms, 8 bands, 586 irreducible k-points): 6 s on 4 vCPUs (AMD EPYC).", "Together these used 1.7 vCPU-hours."]}}